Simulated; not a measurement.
{"formula": "Na3B5O9·H2O", "space_group": "Pca2_1", "property": "refractive index and optical absorption", "method": {"name": "r²SCAN by independent particles, moved to HSE06's gap, without excitons, local fields, phonons or spin–orbit coupling", "program": "dft", "known_error": "In our tests on 54 crystals with direct gaps over 1.2 eV, it missed the refractive index measured below the gap by 3% on average, while Abbe numbers were about a quarter too high, and absorption near the edge was often only half the measured."}, "notes": ["The onsets share the error of HSE06's gap. In our tests on 19 crystals other than halides to which it gave over 6 eV, HSE06 missed the measured gap, mostly an edge of absorption, by 0.65 eV on average, and was usually too narrow.", "The remaining notes are on the crystal's structure and ground state.", "The gap in r²SCAN is typically 20 to 30% too narrow, by our tests."], "structure": {"cell": {"a": 11.214, "b": 6.035, "c": 11.093}, "sites": [["Na", "4a", 0.0719, 0.0251, 0], ["Na", "4a", 0.1381, 0.4151, 0.4932], ["Na", "4a", 0.2435, 0.1502, 0.2502], ["H", "4a", 0.1824, 0.9053, 0.4262], ["H", "4a", 0.1814, 0.9157, 0.5682], ["B", "4a", 0.0405, 0.8288, 0.24], ["B", "4a", 0.0403, 0.7756, 0.7511], ["B", "4a", 0.0875, 0.4338, 0.8705], ["B", "4a", 0.1044, 0.5381, 0.0916], ["B", "4a", 0.2475, 0.6363, 0.2558], ["O", "4a", 0.0062, 0.6162, 0.8312], ["O", "4a", 0.0326, 0.7137, 0.1207], ["O", "4a", 0.0425, 0.0721, 0.2131], ["O", "4a", 0.0623, 0.2207, 0.8129], ["O", "4a", 0.0659, 0.3995, 0.0017], ["O", "4a", 0.1526, 0.7768, 0.2996], ["O", "4a", 0.1548, 0.7844, 0.7081], ["O", "4a", 0.203, 0.0026, 0.4964], ["O", "4a", 0.2094, 0.4976, 0.1502], ["O", "4a", 0.2112, 0.4957, 0.8522]], "relaxed_in": "r²SCAN", "starting_structure": "a calculated one from the Materials Project"}, "values": {"refractive_index_at_long_wavelengths": 1.54, "electronic_permittivity": 2.38, "refractive_index_at_589_nm": 1.55, "refractive_index_at_589_nm_by_polarisation": {"along a": 1.55, "along b": 1.55, "along c": 1.56}, "birefringence_at_long_wavelengths": 0.007, "birefringence_at_589_nm": 0.007, "abbe_number": 84, "onset_of_direct_absorption_at_1_per_μm_eV": 7.61, "onset_above_band_gap_eV": 1.05, "onset_of_direct_absorption_at_10_per_μm_eV": 8.44, "direct_absorption_at_589_nm_per_μm": 0, "efficiency_of_an_ideal_solar_cell_0.5_μm_thick_by_direct_absorption_percent": 0.0}, "ground_state": {"method": "r²SCAN", "program": "dft", "energy_above_hull_meV_per_atom": 0, "magnetic_order": "none"}, "notes_on_the_results": {"notes": ["Every transition is moved up by 1.17 eV, which makes the least direct gap 6.55 eV, as in HSE06. That is also its band gap.", "The transition across r²SCAN's least direct gap, at Γ, is weak: its Kane energy 2|p|²/m is 0.05 eV, as a mean over polarisations (0.00 along a, 0.15 along b and 0.00 along c). The first transition at that point whose mean Kane energy is 1 eV or more lies 1.36 eV higher.", "Direct absorption that is under 1 per μm, but can still matter in a thick piece, begins at the least direct gap of 6.55 eV.", "Some polarisation reaches 1 per μm at 7.47 eV, and at 7.66 eV all of them do, a spread of 0.19 eV. By axis, it is first reached at 7.66 eV along a, 7.47 eV along b and 7.62 eV along c.", "Up to 14 eV, the mean ε₂, smoothed by 0.1 eV, has a peak of 1.7 at 10.7 eV."]}, "run_times": {"this_property": ["HSE06 single point with band energies (80 atoms, 12 k-points, bands at 6 k-points): 49 s on 32 vCPUs (AMD EPYC).", "r²SCAN single point with independent-particle optics (80 atoms, 24 k-points, 12-point k-mesh for the optics, 394 bands, k·p interpolation between the k-points): 73 s on 16 vCPUs (AMD EPYC).", "r²SCAN single point with independent-particle optics (80 atoms, 24 k-points, 1 k-point for the optics, 127 empty bands): 54 s on 16 vCPUs (AMD EPYC).", "Together these used 60 vCPU-minutes."]}}